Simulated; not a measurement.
{"formula": "Ba3LaNb3O12", "space_group": "R3m", "property": "band gap", "method": {"name": "HSE06, without phonons or spin–orbit coupling, but for the values that name the coupling", "program": "dft"}, "structure": {"cell": {"a": 5.757, "c": 27.618}, "sites": [["Ba", "3a", 0, 0, 0], ["Ba", "3a", 0, 0, 0.157], ["Ba", "3a", 0, 0, 0.5785], ["La", "3a", 0, 0, 0.4326], ["Nb", "3a", 0, 0, 0.2896], ["Nb", "3a", 0, 0, 0.7134], ["Nb", "3a", 0, 0, 0.8646], ["O", "9b", 0.1639, 0.8361, 0.3292], ["O", "9b", 0.1671, 0.8329, 0.4977], ["O", "9b", 0.1652, 0.8348, 0.7445], ["O", "9b", 0.1679, 0.8321, 0.9129]], "relaxed_in": "r²SCAN", "starting_structure": "a calculated one from the Alexandria database"}, "values": {"band_gap_eV": 4.24, "gap_type": "direct", "valence_top_at": "Γ", "conduction_bottom_at": "Γ", "least_direct_gap_eV": 4.24, "band_gap_with_spin_orbit_eV": 4.22}, "measured": ["Measured on Ba3LaNb3O12 (R-3): band gap 4.07 eV (powder, diffuse reflectance onset)."], "ground_state": {"method": "r²SCAN", "program": "dft", "energy_above_hull_meV_per_atom": 49, "band_gap_eV": 3.29, "magnetic_order": "none"}, "notes_on_the_results": {"notes": ["The gap with spin–orbit coupling is HSE06's, less the 0.02 eV that the coupling takes from the gap in r²SCAN on this structure."], "on_the_method": {"known_error": "In our tests on 35 oxides of early transition metals to which it gave over 4 eV, HSE06's gap was always wider than the measured one, mostly an edge of absorption, by 1.0 eV on average."}}, "run_times": {"this_property": ["HSE06 single point with band energies (19 atoms, 25 k-points, bands at 4 k-points): 31 s on 16 vCPUs (AMD EPYC).", "r²SCAN+SOC single point with band energies (19 atoms, 32 k-points, with a search for the band edges over many further k-points): 46 s on 16 vCPUs (AMD EPYC).", "Together these used 21 vCPU-minutes.", "Of these, the runs added for a study of the band edges with spin–orbit coupling (methods run: r²SCAN+SOC) used 12 vCPU-minutes.", "A calculation may also rest on runs that weren't added for it."]}}